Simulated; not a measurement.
{"formula": "Y4Sn2Sb", "space_group": "I-42d", "property": "Bader charges", "method": {"name": "r²SCAN, with Bader's analysis of the density", "program": "our DFT code", "known_error": "In our tests on over 100 crystals, our DFT code's and VASP's mean charges of an element differed by 0.01 e in the median, and by about 0.3 e at most, in perchlorates, where our DFT code's match a calculation with all the electrons."}, "notes": ["A Bader charge is not an oxidation state: in a salt it's usually smaller, and in an alloy it also counts how the atoms share the space.", "Our own script averages the atoms' charges, and gives any maximum of the density on a bond between two like atoms of a non-metal or metalloid to those atoms.", "Electrons between the atoms, as in an electride, count as an atom's unless the density has a maximum there.", "The values leave out spin–orbit coupling."], "caution": "The crystal's structure or ground state is in some doubt; see the notes after the results.", "structure": {"cell": {"a": 9.266, "c": 9.275}, "sites": [["Y", "16e", 0.0718, 0.1793, 0.305], ["Sn", "8d", 0.374, 0.25, 0.125], ["Sb", "4a", 0, 0, 0]], "relaxed_in": "r²SCAN", "starting_structure": "a calculated one from the Alexandria database"}, "values": {"mean_charges_e": {"Y": 1.54, "Sn": -2.11, "Sb": -1.95}, "mean_basin_volumes_Å3": {"Y": 18.2, "Sn": 42.3, "Sb": 41.7}}, "ground_state": {"method": "r²SCAN", "program": "our DFT code", "energy_above_hull_meV_per_atom": 39, "magnetic_order": "ferromagnetic"}, "notes_on_the_results": {"notes": ["The remaining notes are on the crystal's structure and ground state.", "DFT often gives a metal weak moments that the real one lacks, so this one's may not be real."]}, "run_times": {"this_property": ["Our DFT code, r²SCAN single point with Bader charges (14 atoms, 6×6×6 k-mesh, spin-polarised): 40 s on 16 vCPUs (AMD EPYC)."]}}